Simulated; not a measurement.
{"formula": "LiNbTeO6", "space_group": "R3", "property": "band gap", "method": {"name": "HSE06, without phonons or spin–orbit coupling, but for the values that name the coupling", "program": "dft", "known_error": "In our tests on 25 oxides of early transition metals to which it gave 2 to 4 eV, HSE06 missed the measured gap, mostly an edge of absorption, by 0.4 eV on average, and was usually too wide."}, "notes": ["HSE06's band edges were sought on its k-mesh, at points where the ground state's bands lie at or near their edges, and where its own levels pointed to a narrower gap. So a place that symmetry doesn't fix is usually taken from those bands, and is only rough.", "The change that spin–orbit coupling makes to the gap is from HSE06 made self-consistent with it.", "Coordinates of k are in the reciprocal axes of the conventional cell."], "values": {"band_gap_eV": 3.93, "gap_type": "indirect", "valence_top_at": "near k = (0.09, 0.05, 0.17)", "conduction_bottom_at": "zone-boundary point k = (0, 0.5, 1)", "least_direct_gap_eV": 4.26, "least_direct_gap_at": "zone-boundary point k = (0, 0.5, 1)", "band_gap_with_spin_orbit_eV": 3.94, "least_direct_gap_with_spin_orbit_eV": 4.26}, "structure": {"cell": {"a": 5.124, "c": 13.467}, "sites": [["Li", "3a", 0, 0, 0], ["Nb", "3a", 0, 0, 0.2793], ["Te", "3a", 0, 0, 0.7802], ["O", "9b", 0.0138, 0.4075, 0.5365], ["O", "9b", 0.0444, 0.705, 0.3696]], "relaxed_in": "r²SCAN", "starting_structure": "a calculated one, made by putting other elements into a structure from the Materials Project or the Crystallography Open Database and relaxing it with the learned potential PET-OMat"}, "ground_state": {"method": "r²SCAN", "program": "dft", "energy_above_hull_meV_per_atom": 0, "band_gap_eV": 2.91, "band_gap_with_spin_orbit_eV": 2.91, "magnetic_order": "none"}, "run_times": {"this_property": ["HSE06 single point with band energies (9 atoms, 98 k-points, bands at 3 k-points): 13 s on 16 vCPUs (AMD EPYC).", "HSE06 single point with band energies (9 atoms, 50 k-points, bands at 2 k-points): 13 s on 16 vCPUs (AMD EPYC).", "HSE06+SOC single point with band energies (9 atoms, 50 k-points, bands at 2 k-points): 2.9 min on 16 vCPUs (Intel Xeon Platinum 8259CL).", "Together these used 53 vCPU-minutes."]}}